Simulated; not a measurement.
{"formula": "MoRu5Si4", "space_group": "P4/mmm", "property": "band gap", "method": {"name": "HSE06, without phonons or spin–orbit coupling", "program": "dft", "known_error": "In our tests HSE06 closed several narrow gaps, of up to 0.3 eV, and an optical one of 0.75 eV. A zero can also be false where the real crystal has a lower symmetry."}, "structure": {"cell": {"a": 2.885, "c": 15.347}, "sites": [["Mo", "1a", 0, 0, 0], ["Ru", "1d", 0.5, 0.5, 0.5], ["Ru", "2h", 0.5, 0.5, 0.1217], ["Ru", "2h", 0.5, 0.5, 0.3107], ["Si", "2g", 0, 0, 0.2104], ["Si", "2g", 0, 0, 0.4038]], "relaxed_in": "r²SCAN", "starting_structure": "a calculated one from the Alexandria database"}, "values": {"band_gap_eV": 0.0}, "ground_state": {"method": "r²SCAN", "program": "dft", "energy_above_hull_meV_per_atom": 0, "band_gap_eV": 0.0, "magnetic_order": "none"}, "run_times": {"this_property": ["HSE06 single point with band energies (10 atoms, 162 k-points, bands at 10 k-points): 16 s on 16 vCPUs (AMD EPYC)."]}}